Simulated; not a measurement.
{"formula": "K2BeSi4O10", "space_group": "P2_1/c", "property": "electric field gradients and quadrupole couplings", "method": {"name": "r²SCAN", "program": "dft", "known_error": "In our tests on 74 crystals, 83 quadrupole couplings of various elements lay typically 10% from the measured ones, and within 25% four times in five, though small ones can be far off."}, "notes": ["The gradients are for atoms at rest. Vzz is the tensor's principal value of largest size. A coupling is the size of eQVzz/h, for the isotope's tabulated quadrupole moment Q (Stone, IAEA, INDC(NDS)-0833, 2021). A site's number counts its element's sites in the structure's order.", "The remaining notes are on the crystal's structure and ground state.", "The gap in r²SCAN is typically 20 to 30% too narrow, by our tests."], "structure": {"cell": {"a": 6.963, "b": 9.742, "c": 15.048, "beta": 113.83}, "sites": [["K", "4e", 0.1068, 0.076, 0.3656], ["K", "4e", 0.135, 0.124, 0.0904], ["Be", "4e", 0.1518, 0.6334, 0.6944], ["Si", "4e", 0.2971, 0.0743, 0.8349], ["Si", "4e", 0.3325, 0.7353, 0.0655], ["Si", "4e", 0.3527, 0.7166, 0.3696], ["Si", "4e", 0.439, 0.0477, 0.6705], ["O", "4e", 0.0747, 0.0634, 0.8382], ["O", "4e", 0.1773, 0.6755, 0.5946], ["O", "4e", 0.1816, 0.7346, 0.2625], ["O", "4e", 0.2526, 0.7401, 0.9471], ["O", "4e", 0.2761, 0.0789, 0.7217], ["O", "4e", 0.3276, 0.5144, 0.7565], ["O", "4e", 0.3293, 0.5716, 0.0896], ["O", "4e", 0.4226, 0.2141, 0.8874], ["O", "4e", 0.4374, 0.1865, 0.607], ["O", "4e", 0.4423, 0.5591, 0.3893]], "relaxed_in": "r²SCAN", "starting_structure": "a calculated one from the Materials Project"}, "values": {"sites": {"K1": {"Vzz_1e21_V_per_m2": -0.99, "asymmetry": 0.3, "Vzz_axis": "at 28° to its shortest bond (to O)", "isotope": "39K", "quadrupole_coupling_size_MHz": 1.44, "highest_NQR_line_MHz": 0.732}, "K2": {"Vzz_1e21_V_per_m2": 2.61, "asymmetry": 0.53, "Vzz_axis": "at 81° to its shortest bond (to O)", "isotope": "39K", "quadrupole_coupling_size_MHz": 3.81, "highest_NQR_line_MHz": 1.99}, "Be": {"Vzz_1e21_V_per_m2": 0.115, "asymmetry": 0.51, "isotope": "9Be", "quadrupole_coupling_size_MHz": 0.147, "highest_NQR_line_MHz": 0.076}, "Si1": {"Vzz_1e21_V_per_m2": -3.25, "asymmetry": 0.21}, "Si2": {"Vzz_1e21_V_per_m2": -3.26, "asymmetry": 0.08}, "Si3": {"Vzz_1e21_V_per_m2": -2.74, "asymmetry": 0.39}, "Si4": {"Vzz_1e21_V_per_m2": -2.74, "asymmetry": 0.24}, "O1": {"Vzz_1e21_V_per_m2": 5.75, "asymmetry": 0.11, "isotope": "17O", "quadrupole_coupling_size_MHz": 3.56, "highest_NQR_line_MHz": 1.07}, "O2": {"Vzz_1e21_V_per_m2": 5.32, "asymmetry": 0.13, "isotope": "17O", "quadrupole_coupling_size_MHz": 3.29, "highest_NQR_line_MHz": 0.985}, "O3": {"Vzz_1e21_V_per_m2": 5.17, "asymmetry": 0.39, "isotope": "17O", "quadrupole_coupling_size_MHz": 3.2, "highest_NQR_line_MHz": 0.933}, "O4": {"Vzz_1e21_V_per_m2": 7.97, "asymmetry": 0.31, "isotope": "17O", "quadrupole_coupling_size_MHz": 4.93, "highest_NQR_line_MHz": 1.45}, "O5": {"Vzz_1e21_V_per_m2": 8.07, "asymmetry": 0.4, "isotope": "17O", "quadrupole_coupling_size_MHz": 4.99, "highest_NQR_line_MHz": 1.45}, "O6": {"Vzz_1e21_V_per_m2": 5.13, "asymmetry": 0.32, "isotope": "17O", "quadrupole_coupling_size_MHz": 3.17, "highest_NQR_line_MHz": 0.933}, "O7": {"Vzz_1e21_V_per_m2": 8.46, "asymmetry": 0.27, "isotope": "17O", "quadrupole_coupling_size_MHz": 5.24, "highest_NQR_line_MHz": 1.55}, "O8": {"Vzz_1e21_V_per_m2": 8.17, "asymmetry": 0.37, "isotope": "17O", "quadrupole_coupling_size_MHz": 5.06, "highest_NQR_line_MHz": 1.48}, "O9": {"Vzz_1e21_V_per_m2": 7.38, "asymmetry": 0.48, "isotope": "17O", "quadrupole_coupling_size_MHz": 4.57, "highest_NQR_line_MHz": 1.32}, "O10": {"Vzz_1e21_V_per_m2": 7.68, "asymmetry": 0.55, "isotope": "17O", "quadrupole_coupling_size_MHz": 4.76, "highest_NQR_line_MHz": 1.36}}}, "ground_state": {"method": "r²SCAN", "program": "dft", "energy_above_hull_meV_per_atom": 0, "magnetic_order": "none"}, "run_times": {"this_property": ["r²SCAN single point with electric field gradients (68 atoms, 48 k-points): 26 s on 16 vCPUs (AMD EPYC)."]}}